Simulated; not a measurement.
{"formula": "BaNb2O6", "space_group": "Pbam", "property": "point defect", "of": {"defect": "Cl on O's site", "site": ["O", "4h", 0.1955, 0.5397, 0.5]}, "method": {"name": "r²SCAN supercell at one k-point, searched from several starting structures in PBEsol, relaxed in VASP, given its energies by single points in our DFT code, corrected for its size, and set against HSE06's band edges", "program": "VASP 6.6.1 for the supercells' structures, with our DFT code for their energies, our DFT code for the band edges and the permittivity, and pydefect 0.10.1 for the correction", "known_error": "Twenty donors' levels were 0.15 eV from measured ones on average, but the seven deeper than 0.1 eV were 0.4 off and the worst 1.4; formation energies were 0.5 eV off for Schottky and Frenkel pairs, nearly all in halides, and a like calculation of neutral oxygen vacancies was 0.8 eV off. All those tests but the oxygen vacancies' had VASP's energies for the supercells, and not our DFT code's. The cells weren't relaxed again in our DFT code, which would usually change the energies only slightly. A capture's relaxation and emission peak are more sensitive to that."}, "notes": ["Only the nearest neighbours are listed, so longer bonds may be left out. In such a compound of Nb, HSE06's gap may be too wide as well as too narrow, and the levels' depths err with it. The edges' error also passes into the formation energies of charged states, and of those with a shallow or localised carrier.", "The remaining notes are on the crystal's structure and ground state.", "A measured crystal that otherwise matches it is reported with a distortion to a lower symmetry, which the calculated one lacks.", "In a wide-gap oxide of Ti, V, Nb, Ta, Mo or W, the gap in r²SCAN is typically 0 to 15% below the measured edge of absorption, by our tests."], "caution": "Some of these results are doubtful; see the notes after them.", "values": {"host_band_gap_eV": 4.08, "stable_charges": [1, 0], "further_charges_may_be_stable": true, "transition_levels": [{"charges": "+1/0", "above_valence_band_eV": 3.65, "below_conduction_band_eV": 0.43, "kind": "electron localised at the defect"}], "formation_energy_with_fermi_level_at_valence_band_top_eV": {"+1": -1.5, "0": 2.15}, "formation_energy_with_fermi_level_in_mid_gap_eV": 0.54, "growth_for_these_energies": {"favours_the_defect": "most", "chemical_potentials_from_elements_at_0_K_eV": {"Cl": -2.25, "O": -3.47}, "in_equilibrium_with": ["solid BaCl₂ from the Materials Project", "solid Nb₁₂O₂₉ from the Materials Project", "solid Ba₂Nb₁₅O₃₂ from the Materials Project"]}, "unpaired_electrons": {"+1": 0, "0": 1}, "capture_of_a_carrier": {"charge_before": 0, "captures": "hole", "zero_phonon_line_eV": 3.65, "relaxation_energy_eV": 0.73, "mean_phonon_energy_meV": 89, "huang_rhys_factor": 8.2, "classical_barrier_to_nonradiative_capture_eV": 2.93, "emission_peak_if_radiative_eV": 2.92, "emission_width_at_300_K_eV": 0.62}}, "structure": {"cell": {"a": 6.13, "b": 10.47, "c": 3.897}, "sites": [["Ba", "2a", 0, 0, 0], ["Nb", "4h", 0.0447, 0.3483, 0.5], ["O", "4g", 0.0925, 0.3483, 0], ["O", "4h", 0.1136, 0.8048, 0.5], ["O", "4h", 0.1955, 0.5397, 0.5]], "relaxed_in": "r²SCAN", "starting_structure": "a measured one from the Crystallography Open Database"}, "ground_state": {"method": "r²SCAN", "program": "our DFT code", "energy_above_hull_meV_per_atom": 0, "magnetic_order": "none"}, "notes_on_the_results": {"notes": ["Charges from +1 to −1 were calculated, in a supercell of 72 atoms whose images lie 9.9 Å apart. There, at one mean-value k-point, away from Γ, VASP relaxed ten defect structures with PBEsol, and then, with r²SCAN, the best at each charge that the defect held. A relaxation stops, often at its first step in the second functional, once it is predicted to gain under 4 meV more in the first or 8 meV in the second, and that gain is counted. One that runs out of steps may have up to 50 meV left. The size correction (after Kumagai and Oba) uses a static permittivity of 17 to over 200 by axis. Of three sites it is on the one that is lowest at a charge of +1, by 0.17 and 0.26 eV in PBEsol. Its other charges were started only there, and on another site its levels may differ.", "Aligned by the mean electrostatic potential, HSE06's valence-band top lies 0.71 eV below r²SCAN's, and its conduction-band bottom 0.34 eV above r²SCAN's, whose gap is 3.04 eV with the supercell's settings. Unless it is said below, a deep level stays put while those edges move, so its depth changes by that edge's shift.", "The formation energies and levels are from single points in our DFT code with r²SCAN, at the same k-point, on the structures that VASP relaxed: the perfect cell's and the defect's at a charge of +1, and also as the trapped electron distorts it. The elements' energies are our DFT code's too, as the chemical potentials are. The structures, the spins, the orbitals that decide which states count and the relaxation that follows a capture are VASP's. So are r²SCAN's own gap and band edges above, and the energy by which the perfect crystal traps a carrier, which therefore compares only roughly with the energies here.", "At the level (+1/0) the electron is localised on a single Nb (one with 1 Cl and 5 O neighbours). Its energy is taken from the orbital that it fills, in the distorted cell with that orbital empty, since r²SCAN would spread it out, and moves with the conduction-band bottom from r²SCAN to HSE06. It isn't known whether the defect can turn negative, since no starting structure put a second electron into the first one's distortion.", "At a charge of +1, it has 2 Nb at 2.44 to 2.69 Å, 4 O at 2.75 to 2.85 Å and 2 Ba at 2.93 Å, where O had 2 Nb at 1.88 to 2.21 Å, 3 O at 2.54 to 2.82 Å and 2 Ba at 2.73 Å, and lies 0.5 Å off the site. At a charge of 0 the defect has the localised electron. 64% of its orbital is on one Nb, with 13% in all on two more Nb nearby. The first Nb's 5 bonds to O, of 1.88 to 2.17 Å, lengthen by between 0.00 and 0.07 Å, and its bond to Cl, of 2.44 Å, shortens by 0.03 Å.", "At a charge of 0 the defect can capture a hole from the valence-band top, which frees 3.65 eV. The atoms then move, by 1.4 amu^½ Å in mass-weighted distance, and give 0.73 eV to phonons, so the emission peaks at 2.92 eV. Of that relaxation, 0.34 eV is the correction for the cell's size, mostly for the ions' polarisation beyond it. The motion and its forces are only those within the cell. By the forces that set off that motion, the phonons' mean energy is 89 meV, and so the Huang–Rhys factor is 8.2. That makes the band 0.60 eV wide at half its height in the cold, and 0.62 eV at 300 K. The two states' parabolas cross 2.9 eV up, which is the classical barrier to capture without light. Any error in HSE06's gap passes into these energies. Stiff modes rule the phonons' mean energy, so the Huang–Rhys factor is a lower bound. The hole is taken from its band's edge, though by this method it first traps itself in this crystal, by 0.45 eV, which would lower the zero-phonon line by as much. In our tests in GaN, this method's emission peaks were 0.15 to 0.9 eV too low.", "By this method an electron also traps itself in the perfect crystal, by perhaps 0.20 eV, so no more than the rest of its depth binds it to the defect.", "Cl₂ and O₂ are taken as no richer than at 1000 K and 1 bar, and all else is at 0 K. With the Fermi level less than 1.50 eV above the valence-band top its energy is below zero, so it would form until it had pushed the Fermi level back.", "The remaining notes are on the crystal's structure and ground state.", "The crystal's relaxation began in space group P2_1/c with 18 atoms in the primitive cell, and ended within 0.03 Å of the higher symmetry of space group Pbam."]}, "run_times": {"this_property": ["Our DFT code, r²SCAN single point, 4 runs: from 12 s (18 atoms, 36 k-points) to 26 s (72 atoms, 1 k-point, charged cell) on 4 vCPUs, summing to 81 s.", "Our DFT code, r²SCAN single point (18 atoms, 150 k-points): 9 s on 16 vCPUs (AMD EPYC).", "Our DFT code, HSE06 single point with band energies (18 atoms, 30 k-points, bands at 3 k-points): 81 s on 16 vCPUs (Intel Xeon).", "Our DFT code, r²SCAN single point with band energies, 2 runs (18 atoms, 84 k-points): 15 s (bands at 4 k-points) and 23 s (bands at 14 k-points) on 4 vCPUs.", "Our DFT code, r²SCAN DFPT Γ-point phonons, permittivity and Born charges with their ground state (18 atoms, 36 k-points, 36-point k-mesh for the density and further k-points of its own for the field's response): 37 s on 16 vCPUs (AMD EPYC).", "Our DFT code, r²SCAN DFPT Γ-point phonons with their ground state (18 atoms, 150 k-points): 2.1 min on 16 vCPUs (Intel Xeon).", "pydefect, finite-size charge corrections, 16 runs: 2 to 4 s each on 4 vCPUs, summing to 47 s.", "Its runs, timed or not, include those on the perfect crystal, and any on an element, but not those behind its hull of competing phases."]}}